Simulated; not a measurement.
{"material": "amorphous SiO₂/largely crystalline HfO₂ with an oxide layer of 75% P and 25% Nb", "family": "dipole layers between amorphous silica and largely crystalline hafnia", "design": {"dopant": "Nb", "codopant": "P", "share": 75}, "added_cations_1e14_per_cm2": {"Nb": 1.81, "P": 5.44}, "method": "Learned potentials made this structure. NEP89 quenched the two films, and PET-MAD relaxed them, and then, with every mass set to 25 u, melted the middle of the stack at 5000 K, held it at 3200 K for 4.5 ps, cooled it to 1400 K in 9 ps and then to 100 K, and relaxed it. r²SCAN at 500 eV (PAW, Γ point, dipole correction) then relaxed it for up to 12 steps, towards 0.12 eV/Å. Atoms tagged 0 stayed where the potentials put them, and those tagged 2 moved as one body. The undoped stacks' and crystalline oxides' values were calculated beforehand in the DFT code, with the same PAW files. A threshold shift is the vacuum step of a blank, which is the same stack with a layer of HfO₂, less this stack's. Each film's order is measured by the strongest Bragg peak of its outermost 12 cations, which is 1 in a perfect crystal. With only that many atoms, even a glass has a sizeable peak by chance. They are mostly atoms that are held during the melt, so either film can be less ordered nearer the layer. A cell counts only if a chain of bonds to oxygen joins the silica to the hafnia. By our own rule, a bond is within 1.25 times the sum of two covalent radii, or 3.1 Å for Ag, Cd, Hg, Tl, Pb, Bi and Po. This test wasn't applied to the blank's cells, or to those of the check against measurements. In trials with P alone, no chain of bonds joined the silica to the hafnia in 3 of 16 cells. The shift of such a cell is that of two separate faces with the oxide between them, and not of a bonded gate stack.", "check_against_measurements": "This method missed its check: for six elements, differences between mean shifts were 0.32 V off, where 0.25 was allowed and predicting no change gives 0.44. That supports a large change's direction, and not its size. The other quantities are unchecked. No measured shift was compared for Nb. No measured shift was compared for P.", "limits": "There is no silicon channel, gate metal or fixed charge, and the layer was put at the interface by hand. The potentials have no explicit long-range electrostatics. PET-MAD's energies favour large dipoles more than r²SCAN's do, so it probably exaggerates differences between layers. The slab's free faces can set its gap. The melt's height is fixed by an assumed volume for each oxide, which the added thickness mostly repeats.", "zero_of_the_shifts": "The blank only adds HfO₂ to HfO₂, which should shift nothing, yet its vacuum step lies 0.26 ± 0.05 V from that of the stack with no layer, for an unknown cause. So the zero of these shifts is unsure by about that much, and those from the blank were mostly more negative than the measured ones.", "threshold_shift_of_all_cells_V": {"mean": -0.595, "standard_error": 0.086, "cells": 114, "mean_from_the_stack_with_no_layer": -0.318}, "r2SCAN": {"vacuum_step_hafnia_less_silica_eV": -1.29, "slab_gap_eV": 1.79, "highest_filled_state_shares": {"O": 0.93, "Si": 0.07, "Hf": 0.0, "P": 0.0, "Nb": 0.0}, "lowest_empty_state_shares": {"O": 0.31, "Si": 0.0, "Hf": 0.02, "P": 0.02, "Nb": 0.65}, "threshold_shift_V": 0.263, "largest_force_left_eV_per_angstrom": 0.057, "dopants": {"Nb": {"effective_coordination_number": 4.46, "oxygen_bond_angstrom": 1.904, "share_of_its_oxygens_on_Si": 0.3, "share_of_its_oxygens_on_Hf": 0.4}, "P": {"effective_coordination_number": 3.92, "oxygen_bond_angstrom": 1.534, "share_of_its_oxygens_on_Si": 0.29, "share_of_its_oxygens_on_Hf": 0.54}}, "strongest_Bragg_peak_of_the_outermost": {"Hf": 1.0, "Si": 0.6}, "fewest_bonds_to_cut_to_part_the_films": 4, "Si_O_Si_bridges": 42, "oxygens_on_one_Si": 12, "O_O_bonds": 0}, "structure_from_the_learned_potentials": {"cell_angstrom": [10.5, 10.5, 30.0], "elements": "O Si O Si O O O O O O Si O Si O O O O Si O Si O O O Si O O Si O O O O Si Si Si O O Si O Si O O O O O O O Si Si Si O Si O Si Si O Si O O O O Si O Si Si O O O O O O Si O O Hf O O O O O O O Hf O O Hf O O Hf Hf Hf Hf O O O O O Hf O O O O O Hf O Hf Hf Hf O Hf O Hf Hf O O O Hf O Hf Hf O O O O Hf O O O O O O Hf O O Hf O O Hf O O Hf Hf O O O O P P O O O P O O O Nb Nb O P O O O P P O O O O O O O O O", "tags": "1000110001011011010110111001100111110001110011100010011110000100000001001121121222111222111222112121122121211221121121122122122221122211211222111111111111111111111111111111", "positions_angstrom": [[1.559, 3.687, 9.688], [8.499, 0.38, 6.359], [6.005, 5.307, 7.952], [9.253, 5.872, 6.894], [6.628, 1.379, 12.531], [6.969, 3.567, 9.766], [2.183, 1.842, 8.14], [8.112, 10.235, 7.803], [0.698, 2.908, 6.22], [6.207, 8.855, 8.998], [9.8, 2.844, 7.067], [9.017, 5.074, 10.218], [1.028, 2.193, 9.222], [5.594, 0.103, 7.333], [7.524, 3.441, 14.688], [8.454, 9.898, 11.991], [1.512, 9.627, 7.809], [6.219, 8.138, 10.441], [10.091, 1.973, 8.403], [8.965, 6.651, 9.799], [4.342, 3.926, 9.659], [7.318, 10.379, 5.347], [6.864, 0.671, 9.918], [2.916, 4.416, 10.2], [6.111, 9.291, 11.563], [7.854, 5.862, 6.062], [1.434, 7.113, 6.045], [0.11, 8.737, 12.62], [2.897, 8.565, 9.723], [1.994, 0.681, 5.78], [9.397, 4.352, 7.433], [0.628, 7.339, 11.892], [10.385, 1.966, 11.85], [7.86, 2.7, 16.06], [5.296, 4.823, 13.964], [4.911, 7.192, 10.747], [5.011, 2.874, 6.145], [5.503, 6.865, 5.844], [4.252, 7.87, 5.852], [7.599, 7.248, 10.453], [2.251, 7.499, 11.881], [0.835, 1.413, 10.641], [9.069, 6.907, 8.158], [4.816, 9.271, 5.136], [10.302, 7.31, 10.496], [2.79, 5.98, 9.894], [8.124, 3.868, 10.841], [2.5, 8.381, 8.201], [2.096, 2.129, 6.536], [8.59, 2.023, 6.337], [3.307, 7.316, 10.658], [5.71, 4.23, 5.563], [5.738, 3.947, 8.828], [6.918, 4.527, 13.679], [7.418, 4.343, 12.201], [6.883, 0.232, 11.545], [9.056, 2.57, 11.165], [1.685, 7.072, 7.665], [0.053, 6.23, 5.927], [9.991, 10.393, 6.053], [1.025, 9.971, 6.279], [2.927, 4.3, 11.858], [6.66, 10.376, 8.515], [6.28, 5.552, 6.351], [3.852, 8.416, 7.319], [5.303, 1.534, 5.262], [3.381, 3.003, 6.11], [5.571, 2.79, 7.689], [1.128, 8.597, 5.45], [0.551, 3.16, 12.703], [5.718, 0.02, 5.71], [2.946, 6.941, 5.359], [0.942, 2.572, 20.924], [8.2, 9.221, 19.65], [6.357, 9.374, 23.044], [9.86, 0.008, 19.274], [0.983, 5.573, 21.175], [6.354, 4.127, 23.045], [4.68, 0.732, 17.335], [8.107, 3.801, 24.856], [8.107, 9.052, 24.857], [4.605, 5.241, 23.339], [3.038, 4.141, 20.017], [6.516, 8.605, 20.602], [9.757, 1.584, 20.71], [9.856, 9.375, 23.04], [1.113, 1.358, 24.804], [8.105, 10.49, 23.331], [6.623, 0.139, 17.159], [2.867, 2.316, 20.816], [6.793, 7.034, 17.464], [9.859, 1.4, 22.849], [4.607, 1.358, 24.803], [2.853, 4.128, 23.046], [9.045, 3.642, 16.706], [2.732, 9.888, 18.138], [4.607, 10.489, 23.331], [4.574, 1.078, 21.092], [1.104, 3.799, 24.864], [8.024, 9.082, 17.4], [2.896, 1.716, 18.874], [6.356, 6.651, 22.854], [2.855, 7.905, 24.435], [7.988, 5.542, 21.234], [2.855, 2.652, 24.431], [2.521, 3.576, 16.702], [9.856, 2.654, 24.432], [0.818, 3.426, 17.635], [0.95, 9.331, 19.54], [1.102, 9.052, 24.858], [1.106, 5.239, 23.338], [9.68, 6.143, 20.459], [6.99, 0.411, 19.019], [2.858, 1.405, 22.843], [8.143, 0.086, 21.227], [2.859, 5.97, 20.61], [4.602, 3.799, 24.859], [6.357, 6.696, 20.675], [3.802, 8.051, 17.871], [9.859, 4.124, 23.045], [8.099, 1.362, 24.801], [2.457, 7.612, 19.412], [1.112, 6.611, 24.807], [1.105, 10.491, 23.33], [10.001, 8.104, 20.25], [2.86, 6.655, 22.851], [2.854, 9.379, 23.049], [9.856, 6.65, 22.854], [8.108, 6.61, 24.809], [9.362, 2.51, 18.85], [6.534, 1.551, 20.725], [6.354, 1.401, 22.845], [4.607, 9.048, 24.857], [6.357, 7.902, 24.436], [4.703, 5.685, 21.282], [8.109, 2.656, 21.072], [9.856, 7.907, 24.433], [5.082, 6.856, 18.862], [5.561, 8.806, 17.235], [6.354, 2.653, 24.429], [8.108, 5.24, 23.336], [4.606, 6.608, 24.813], [1.23, 10.403, 21.127], [4.416, 3.851, 17.394], [2.142, 3.629, 14.792], [5.8, 3.697, 18.049], [9.567, 9.817, 13.012], [9.788, 5.013, 18.75], [2.084, 5.629, 16.716], [2.479, 6.119, 14.296], [3.208, 0.821, 17.69], [5.515, 6.395, 15.974], [0.203, 8.668, 17.529], [0.563, 7.229, 15.352], [1.705, 4.575, 13.218], [9.584, 8.307, 16.181], [0.398, 5.922, 12.675], [1.995, 6.704, 15.615], [10.254, 0.725, 12.958], [2.494, 1.456, 16.506], [6.556, 2.659, 17.102], [5.623, 6.36, 14.428], [9.872, 3.656, 18.051], [7.91, 7.077, 19.197], [7.195, 6.114, 14.124], [9.239, 9.446, 14.48], [5.74, 3.039, 19.408], [4.966, 7.442, 13.712], [6.65, 4.951, 18.012], [7.996, 1.108, 15.994], [8.55, 6.822, 16.399], [2.878, 7.854, 16.113]]}, "structure_after_r2SCAN": {"cell_angstrom": [10.5, 10.5, 30.0], "elements": "O Si O Si O O O O O O Si O Si O O O O Si O Si O O O Si O O Si O O O O Si Si Si O O Si O Si O O O O O O O Si Si Si O Si O Si Si O Si O O O O Si O Si Si O O O O O O Si O O Hf O O O O O O O Hf O O Hf O O Hf Hf Hf Hf O O O O O Hf O O O O O Hf O Hf Hf Hf O Hf O Hf Hf O O O Hf O Hf Hf O O O O Hf O O O O O O Hf O O Hf O O Hf O O Hf Hf O O O O P P O O O P O O O Nb Nb O P O O O P P O O O O O O O O O", "tags": "1000110001011011010110111001100111110001110011100010011110000100000001001121121222111222111222112121122121211221121121122122122221122211211222111111111111111111111111111111", "positions_angstrom": [[1.6, 3.739, 9.652], [8.499, 0.38, 6.359], [6.005, 5.307, 7.952], [9.253, 5.872, 6.894], [6.684, 1.362, 12.562], [7.026, 3.573, 9.688], [2.183, 1.842, 8.14], [8.112, 10.235, 7.803], [0.698, 2.908, 6.22], [6.209, 8.866, 9.006], [9.8, 2.844, 7.067], [9.074, 5.126, 10.201], [1.038, 2.245, 9.211], [5.594, 0.103, 7.333], [7.405, 3.922, 14.532], [8.559, 10.045, 11.771], [1.512, 9.627, 7.809], [6.238, 8.16, 10.451], [10.091, 1.973, 8.403], [8.978, 6.698, 9.791], [4.375, 3.94, 9.714], [7.318, 10.379, 5.347], [6.826, 0.712, 9.894], [2.939, 4.47, 10.218], [6.205, 9.311, 11.57], [7.854, 5.862, 6.062], [1.434, 7.113, 6.045], [0.143, 8.904, 12.576], [2.906, 8.598, 9.718], [1.994, 0.681, 5.78], [9.397, 4.352, 7.433], [0.591, 7.464, 11.875], [10.404, 2.133, 11.848], [7.682, 3.235, 15.94], [5.183, 5.244, 13.77], [4.919, 7.236, 10.77], [5.011, 2.874, 6.145], [5.503, 6.865, 5.844], [4.252, 7.87, 5.852], [7.598, 7.249, 10.439], [2.219, 7.494, 11.841], [0.838, 1.525, 10.656], [9.069, 6.907, 8.158], [4.816, 9.271, 5.136], [10.282, 7.422, 10.474], [2.848, 6.022, 9.836], [8.118, 3.958, 10.792], [2.5, 8.381, 8.201], [2.096, 2.129, 6.536], [8.59, 2.023, 6.337], [3.316, 7.346, 10.645], [5.71, 4.23, 5.563], [5.738, 3.947, 8.828], [6.797, 4.942, 13.47], [7.28, 4.545, 12.03], [6.928, 0.276, 11.51], [9.037, 2.689, 11.206], [1.685, 7.072, 7.665], [0.053, 6.23, 5.927], [9.991, 10.393, 6.053], [1.025, 9.971, 6.279], [2.893, 4.458, 11.877], [6.66, 10.376, 8.515], [6.28, 5.552, 6.351], [3.852, 8.416, 7.319], [5.303, 1.534, 5.262], [3.381, 3.003, 6.11], [5.571, 2.79, 7.689], [1.128, 8.597, 5.45], [0.557, 3.339, 12.692], [5.718, 0.02, 5.71], [2.946, 6.941, 5.359], [0.582, 3.165, 20.7], [7.915, 9.789, 19.487], [5.996, 10.015, 22.883], [9.566, 0.585, 19.124], [0.641, 6.166, 21.033], [5.994, 4.768, 22.884], [4.458, 1.248, 17.125], [7.747, 4.442, 24.695], [7.746, 9.694, 24.696], [4.244, 5.883, 23.178], [2.694, 4.684, 19.833], [6.2, 9.184, 20.414], [9.381, 2.182, 20.544], [9.495, 10.016, 22.879], [0.753, 2.0, 24.642], [7.745, 11.131, 23.169], [6.404, 0.628, 16.939], [2.49, 2.844, 20.628], [6.574, 7.556, 17.304], [9.498, 2.042, 22.688], [4.247, 2.0, 24.642], [2.492, 4.77, 22.885], [8.834, 4.233, 16.563], [2.526, 10.475, 18.09], [4.247, 11.13, 23.17], [4.208, 1.597, 20.916], [0.743, 4.44, 24.703], [7.805, 9.581, 17.209], [2.723, 2.402, 18.586], [5.996, 7.293, 22.693], [2.495, 8.546, 24.274], [7.652, 6.135, 21.082], [2.495, 3.293, 24.27], [2.286, 4.003, 16.819], [9.496, 3.296, 24.27], [0.516, 3.852, 17.638], [0.66, 9.911, 19.412], [0.741, 9.693, 24.697], [0.745, 5.881, 23.177], [9.344, 6.747, 20.316], [6.692, 0.931, 18.809], [2.498, 2.046, 22.682], [7.809, 0.659, 21.056], [2.509, 6.517, 20.452], [4.241, 4.44, 24.698], [6.03, 7.274, 20.521], [3.57, 8.635, 17.807], [9.498, 4.765, 22.884], [7.738, 2.003, 24.64], [2.176, 8.188, 19.307], [0.752, 7.253, 24.646], [0.744, 11.132, 23.169], [9.722, 8.706, 20.14], [2.5, 7.296, 22.69], [2.494, 10.021, 22.888], [9.495, 7.292, 22.693], [7.747, 7.252, 24.648], [8.922, 3.114, 18.722], [6.179, 2.073, 20.54], [5.994, 2.043, 22.684], [4.247, 9.69, 24.696], [5.996, 8.544, 24.274], [4.355, 6.284, 21.121], [7.718, 3.206, 20.931], [9.496, 8.548, 24.272], [4.824, 7.394, 18.697], [5.336, 9.299, 17.056], [5.993, 3.295, 24.268], [7.747, 5.882, 23.175], [4.246, 7.25, 24.652], [0.967, 11.062, 20.95], [4.222, 4.461, 17.229], [1.997, 4.014, 14.858], [5.586, 4.256, 17.896], [9.578, 9.991, 12.887], [9.532, 5.582, 18.631], [1.809, 6.024, 16.726], [2.335, 6.457, 14.302], [2.992, 1.345, 17.497], [5.538, 6.833, 15.73], [0.001, 9.191, 17.44], [0.404, 7.632, 15.322], [1.642, 4.808, 13.228], [9.414, 8.727, 16.088], [0.273, 6.104, 12.718], [1.813, 7.058, 15.588], [10.268, 0.883, 12.932], [2.212, 1.881, 16.321], [6.338, 3.257, 16.918], [5.512, 6.788, 14.187], [9.576, 4.213, 17.952], [7.657, 7.665, 19.074], [7.065, 6.567, 13.758], [9.095, 9.673, 14.314], [5.455, 3.537, 19.221], [4.753, 7.843, 13.542], [6.434, 5.508, 17.974], [7.846, 1.645, 15.915], [8.368, 7.265, 16.326], [2.723, 8.2, 16.084]]}, "notes_on_the_results": {"note": "This is one small cell. Its step scatters from cell to cell by 0.6 to 1.2 V, depending on the layer, so only the mean of many is a prediction. A state's shares are as the DFT code divides it among the atoms, and another division would give other shares. In 30 of the 114 cells in the mean, cutting 3 bonds or fewer would part the two films. The other 84 have a mean shift of −0.62 ± 0.10 V."}, "run_times": ["melt and quench of 2 cells with the learned potential PET-MAD, 64 runs (172 atoms): 2,128 to 6,033 s each on 4 vCPUs (AMD EPYC, Intel Xeon).", "r²SCAN relaxation, 127 runs (172 atoms): 105 to 955 s each on 16 vCPUs (AMD EPYC, Intel Xeon).", "HSE06 single point, 3 runs (172 atoms): 422 to 523 s each on 16 vCPUs (AMD EPYC, Intel Xeon)."]}